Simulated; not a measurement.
{"material": "amorphous AlN", "defect": "interstitial Al", "method": "These results are calculated by density functional theory, in the hybrid HSE06 unless a key names another functional. The film is modelled by 6 periodic cells, with no surface, which were chosen from 12 for a low energy and a wide gap. First the learned potential PET-MAD-S 1.6 quenched them from the melt at about 100 K/ps, with springs to keep hot anions from pairing. r²SCAN then aged each by keeping whichever of over 100 local disturbances lowered it, and r²SCAN+rVV10 relaxed it to zero stress. Plain r²SCAN then relaxed its atoms once more. Each site is a random hollow of a cell. The film only relaxes about the defect, and isn't melted or annealed with it. The search can move the defect by a bond or more, and to another place at each charge. Our plane-wave PAW DFT code relaxed each charge at fixed volume and spin, first in r²SCAN (500 eV) from distorted starts and from the neighbouring charges' structures, and then in HSE06 (450 eV) from the best of those, at the k-point (¼, ¼, ¼), with Γ too for the band edges. Spin–orbit coupling and zero-point motion are left out. Charged cells have Kumagai and Oba's correction, and vertical levels that of Gake et al., both in our own code, with the film's dielectric constants from perturbation theory in r²SCAN, at Γ in one to three of its cells.", "known_error": "In our tests, mostly on vacancies, H and main-group guests in oxides and nitrides, a site's thermodynamic level in HSE06 moved by 0.05 eV in VASP at the same structures (root mean square), by 0.2 in a cell four times as large, and by 0.2 with 60% more starts, which moved a mean of six sites by 0.1. Most hardly moved, and a few by 1 eV or more. Those starts moved HSE06's vertical levels by 0.4 eV, and formation energies in both HSE06 and r²SCAN by 0.2, apart from two sites in Si₃N₄. Where we compared them, HSE06's gaps of such cells lay from about 1.5 eV under measured ones (SiO₂ and AlN) to about 1 over (Nb₂O₅), so whether a level near an edge is in a real film's gap isn't settled.", "check_against_measurements": "We found no measured level of an identified defect in an amorphous nitride. In HSE06, eleven vertical levels in amorphous oxides were 0.9 eV from measured absorption, photoemission and detrapping energies (root mean square), which misses our bar of 0.6, though an absorption also has the attraction that these leave out. The error in a change was 1.2 eV, against 2.1 for predicting none. HSE06's thermodynamic levels in two silicate glasses failed against redox potentials in melts: under 80% of pairs were in order, and changes were worse than predicting none. A melt compensates each charge and these cells don't, and the errors follow the defect's charge, by about 1 eV for each unit.", "warnings": [], "definitions": "A level is the Fermi level at which two relaxed charges are equal in energy, whatever barrier lies between them. A vertical level keeps the atoms of its first charge, and has no attraction between electron and hole. Each method's edges are its own highest filled and lowest empty levels of the same cell with nothing added. They can be tail states, and they and the film's own traps can lie on the miscoordinated atoms that a fast quench leaves. U is the level at which a charge gains an electron less that at which it loses one. It is given only at sites where every carrier is on or beside the defect, so its mean needn't be the difference of the mean levels. A carrier counts as spread if under about half of it lies in a sphere of 15 atoms' volume. So small a cell can't hold a shallow, hydrogen-like state. A state with no unpaired electron is spin-restricted. Each method has its own state of each charge, which is the lowest that it found, except that one with a spread carrier has to be 0.7 eV lower to count, and one with a carrier trapped elsewhere 0.5 eV. Charges that weren't tried can be lower, as the film itself can trap further carriers. A bond is any contact within 0.45 Å of the covalent radii's sum that no third atom bridges at over 80°. Formation energies have the Fermi level at the method's own valence edge, and exchange atoms with fcc Al. They leave out what the glass itself gained, where undoing the defect shows a gain.", "charges_tried": ["+3", "+2", "+1"], "sites": 6, "levels": [{"charges": "+3/+2", "above_valence_edge_in_hse06_ev": {"mean": 2.19, "standard_deviation": 0.67, "sites": 6}, "below_conduction_edge_in_hse06_ev": {"mean": 1.33, "standard_deviation": 0.58, "sites": 6}, "above_valence_edge_by_site_in_hse06_ev": [2.56, 2.68, 1.29, 2.86, 1.44, 2.3], "above_valence_edge_where_all_carriers_are_on_or_beside_the_defect_in_hse06_ev": {"mean": 1.97, "standard_deviation": 0.74, "sites": 4}, "above_valence_edge_in_r2scan_ev": {"mean": 1.51, "standard_deviation": 0.69, "sites": 6}, "notes_on_hse06": ["At 2 of the 6 sites a carrier lies mainly on the film's atoms beyond the defect's first neighbours at charge +2, in a trap that the film has anyway or that the defect made, or the defect has moved."]}, {"charges": "+2/+1", "above_valence_edge_in_hse06_ev": {"mean": 1.93, "standard_deviation": 0.77, "sites": 6}, "below_conduction_edge_in_hse06_ev": {"mean": 1.59, "standard_deviation": 0.68, "sites": 6}, "above_valence_edge_by_site_in_hse06_ev": [2.92, 1.86, 0.85, 2.08, 1.3, 2.56], "above_valence_edge_where_all_carriers_are_on_or_beside_the_defect_in_hse06_ev": {"mean": 1.57, "standard_deviation": 0.88, "sites": 3}, "above_valence_edge_in_r2scan_ev": {"mean": 1.48, "standard_deviation": 0.79, "sites": 6}, "notes_on_hse06": ["At 2 of the 6 sites a carrier lies mainly on the film's atoms beyond the defect's first neighbours at charge +2 and +1, in a trap that the film has anyway or that the defect made, or the defect has moved.", "At 1 of the 6 sites a carrier lies mainly on the film's atoms beyond the defect's first neighbours at charge +1, in a trap that the film has anyway or that the defect made, or the defect has moved."]}, {"charges": "+3/+1", "above_valence_edge_in_hse06_ev": {"mean": 2.06, "standard_deviation": 0.67, "sites": 6}, "below_conduction_edge_in_hse06_ev": {"mean": 1.46, "standard_deviation": 0.58, "sites": 6}, "above_valence_edge_by_site_in_hse06_ev": [2.74, 2.27, 1.07, 2.47, 1.37, 2.43], "above_valence_edge_where_all_carriers_are_on_or_beside_the_defect_in_hse06_ev": {"mean": 1.62, "standard_deviation": 0.71, "sites": 3}, "above_valence_edge_in_r2scan_ev": {"mean": 1.5, "standard_deviation": 0.7, "sites": 6}, "notes_on_hse06": ["At 3 of the 6 sites a carrier lies mainly on the film's atoms beyond the defect's first neighbours at charge +1, in a trap that the film has anyway or that the defect made, or the defect has moved."]}], "vertical_levels": [{"from_charge": "+2", "to_charge": "+3", "above_valence_edge_in_hse06_ev": {"mean": 0.17, "standard_deviation": 0.9, "sites": 4}, "below_conduction_edge_in_hse06_ev": {"mean": 3.3, "standard_deviation": 0.83, "sites": 4}, "above_valence_edge_by_site_in_hse06_ev": [null, null, -0.76, 0.91, -0.43, 0.96], "notes_on_hse06": ["At 2 of the 6 sites there is no value, as a carrier lay away from the defect, the orbital nearest the gap wasn't the defect's, the changed state wasn't found on it, or a calculation failed. The mean leaves such sites out.", "At 2 of the 6 sites it lies within the valence band."]}, {"from_charge": "+2", "to_charge": "+1", "above_valence_edge_in_hse06_ev": {"mean": 2.09, "standard_deviation": 0.35, "sites": 2}, "below_conduction_edge_in_hse06_ev": {"mean": 1.31, "standard_deviation": 0.38, "sites": 2}, "above_valence_edge_by_site_in_hse06_ev": [null, null, 1.84, null, 2.34, null], "notes_on_hse06": ["At 4 of the 6 sites there is no value, as a carrier lay away from the defect, the orbital nearest the gap wasn't the defect's, the changed state wasn't found on it, or a calculation failed. The mean leaves such sites out."]}, {"from_charge": "+1", "to_charge": "+2", "above_valence_edge_in_hse06_ev": {"mean": 0.58, "standard_deviation": 0.84, "sites": 3}, "below_conduction_edge_in_hse06_ev": {"mean": 2.85, "standard_deviation": 0.81, "sites": 3}, "above_valence_edge_by_site_in_hse06_ev": [null, null, -0.07, null, 0.29, 1.53], "notes_on_hse06": ["At 3 of the 6 sites there is no value, as a carrier lay away from the defect, the orbital nearest the gap wasn't the defect's, the changed state wasn't found on it, or a calculation failed. The mean leaves such sites out.", "At 1 of the 6 sites it lies within the valence band."]}], "u_by_charge_in_hse06_ev": {"+2": {"mean": -0.11, "standard_deviation": 0.35, "sites": 3}}, "states_in_hse06": [{"charge": "+3", "sites_where_it_is_the_lowest_of_the_charges_tried_somewhere_in_the_gap": 6, "sites_by_unpaired_electrons": {"0": 6}, "formation_energy_in_r2scan_ev": {"mean": -2.67, "standard_deviation": 1.07, "sites": 6}}, {"charge": "+2", "sites_by_where_its_carriers_lie": {"on or beside the defect": 4, "some trapped elsewhere in the film": 2}, "sites_where_it_is_the_lowest_of_the_charges_tried_somewhere_in_the_gap": 2, "sites_by_unpaired_electrons": {"1": 6}, "sites_by_element_with_most_spin": {"Al": 6}, "formation_energy_in_r2scan_ev": {"mean": -1.15, "standard_deviation": 0.67, "sites": 6}}, {"charge": "+1", "sites_by_where_its_carriers_lie": {"some trapped elsewhere in the film": 3, "on or beside the defect": 3}, "sites_where_it_is_the_lowest_of_the_charges_tried_somewhere_in_the_gap": 6, "sites_by_unpaired_electrons": {"0": 6}, "formation_energy_in_r2scan_ev": {"mean": 0.32, "standard_deviation": 1.16, "sites": 6}}], "film": {"cells": 6, "atoms_in_a_cell": {"Al": 54, "N": 54}, "atoms_of_all_its_cells_by_number_of_bonds_in_r2scan": {"Al": {"3": 6, "4": 301, "5": 17}, "N": {"3": 14, "4": 291, "5": 19}}, "density_in_r2scan_rvv10_g_per_cm3": 3.12, "static_dielectric_constant_in_r2scan": 9.81, "electronic_dielectric_constant_in_r2scan": 4.37, "gap_in_hse06_ev": 3.52, "gap_in_r2scan_ev": 2.77, "cells_found_to_trap_one_hole_stably_with_nothing_added_in_hse06": "6 of 6", "level_of_that_hole_above_valence_edge_in_hse06_ev": {"mean": 0.6, "standard_deviation": 0.09, "sites": 6}, "cells_found_to_trap_one_electron_stably_with_nothing_added_in_hse06": "5 of 6", "level_of_that_electron_above_valence_edge_in_hse06_ev": {"mean": 3.32, "standard_deviation": 0.23, "sites": 6}}, "run_times": ["a batch of r²SCAN relaxations in our DFT code, 104 runs (108 to 109 atoms): 9 to 422 s each on 16 vCPUs (AMD EPYC).", "a batch of r²SCAN single points in our DFT code, 6 runs (108 atoms): 7 to 10 s each on 16 vCPUs (AMD EPYC).", "a batch of HSE06 relaxations in our DFT code, 31 runs (108 to 109 atoms): 36 to 636 s each on 16 vCPUs (AMD EPYC, Intel Xeon).", "a batch of HSE06 single points in our DFT code, 10 runs (108 to 109 atoms): 16 to 224 s each on 16 vCPUs (AMD EPYC)."]}